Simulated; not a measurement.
{"formula": "Ta2W4Mo", "space_group": "R-3m", "property": "Bader charges", "method": {"name": "r²SCAN, with Bader's analysis of the density", "program": "our DFT code", "known_error": "In our tests on over 100 crystals, our DFT code's and VASP's mean charges of an element differed by 0.01 e in the median, and by about 0.3 e at most, in perchlorates, where our DFT code's match a calculation with all the electrons."}, "notes": ["Sites are numbered by element in the order of the structure's list, and are given only where an element's atoms differ by 0.05 e or more.", "A Bader charge is not an oxidation state: in a salt it's usually smaller, and in an alloy it also counts how the atoms share the space.", "Our own script averages the atoms' charges, and gives any maximum of the density on a bond between two like atoms of a non-metal or metalloid to those atoms.", "Electrons between the atoms, as in an electride, count as an atom's unless the density has a maximum there.", "The values leave out spin–orbit coupling."], "values": {"mean_charges_e": {"Ta": 0.74, "W": -0.29, "Mo": -0.3}, "charges_of_unlike_sites_e": {"W1": -0.16, "W2": -0.43}, "mean_basin_volumes_Å3": {"Ta": 14.6, "W": 17.2, "Mo": 16.5}}, "structure": {"cell": {"a": 4.506, "c": 19.544}, "sites": [["Ta", "6c", 0, 0, 0.2864], ["W", "6c", 0, 0, 0.1413], ["W", "6c", 0, 0, 0.4314], ["Mo", "3a", 0, 0, 0]], "relaxed_in": "r²SCAN", "starting_structure": "a calculated one from the Alexandria database"}, "ground_state": {"method": "r²SCAN", "program": "our DFT code", "energy_above_hull_meV_per_atom": 0, "magnetic_order": "none"}, "run_times": {"this_property": ["Our DFT code, r²SCAN single point with Bader charges (7 atoms, 864 k-points): 49 s on 4 vCPUs (AMD EPYC)."]}}